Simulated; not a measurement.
{"formula": "PuBe13", "space_group": "Fm-3c", "property": "orbital make-up of the electronic states", "method": {"name": "r²SCAN, with Löwdin's projections of the states", "program": "our DFT code", "known_error": "In our tests on 61 crystals, our DFT code and VASP agreed within 0.05 eV on a centre and 1 point on a share nine times in ten, but another choice of orbitals often changes a share by 10 to 60% of itself, and typically moves a centre by 0.1 eV, or by 0.3 for an early metal's d and 0.7 for a metal's p."}, "notes": ["Our DFT code projects the states on free atoms' orbitals, made orthogonal by Löwdin's method, and our own script averages over energy, so counts and shares are approximate.", "A shell's centre is the mean energy of the middle 80% of its filled states, over all its element's atoms, and its marks are the means around their 10% and 90% points. Its count includes its share of the bonds, so a formally empty shell has one too.", "Energies are from the Fermi level, and states are counted down to −12 eV, or −17 for Pu 6d. A shell may have gaps between its marks, so its centre is a mean and needn't be a level. Weight in a distant band can pull a mark far out, and the centre too.", "In reality the 5f states of Pu are much changed by spin–orbit coupling and by correlation, which are left out, so their figures are only a rough guide.", "Densities of states are of both spins, and are converged to about 5%, except beside narrow peaks and in dips. Those at the Fermi level are averaged over about 0.1 eV, so beside a steep edge they take in its tail.", "The d shell of Pu is wide enough to take in part of the neighbours' states, so its weight in the filled states and at the Fermi level can be too high.", "The remaining notes are on the crystal's structure and ground state.", "A partly filled 5f shell has several states in r²SCAN, and a calculation can end in one that is up to 0.1 eV per atom above the lowest, with another gap and another ranking of the magnetic orders. In our tests, r²SCAN's volumes for metals with moments on plutonium ran from 6% too small to 10% too large.", "The ground state's moments on plutonium are the spins alone, without the orbital moments that spin–orbit coupling brings. The real moments on plutonium, and their order, may be quite different, and in many such metals they vanish.", "DFT can miss strong correlation in the 5f bands of plutonium, so the real states at the Fermi level may be quite different.", "r²SCAN can give a metal moments that are too large, or that the real one lacks, and can choose the wrong order."], "caution": "Some of these results are doubtful; see the notes after them.", "values": {"filled_shells": {"Pu 6d": {"electrons_per_atom": 2.5, "centre_eV": -2.93, "lower_mark_eV": -6.7, "upper_mark_eV": -0.6}, "Pu 5f": {"electrons_per_atom": 5.1, "centre_eV": -1.06, "lower_mark_eV": -2.0, "upper_mark_eV": -0.4}}, "states_at_the_fermi_level_per_eV_per_atom": 0.22, "mean_states_per_eV_per_atom_in_ranges_from_the_fermi_level": {"−1.5 to 0 eV": 0.38, "−0.3 to 0 eV": 0.25, "0 to 0.3 eV": 0.32, "0 to 1.5 eV": 0.23}, "shares_at_the_fermi_level_percent": {"Pu 5f": 32, "Pu 6d": 14, "the rest": 54}, "states_at_the_fermi_level_per_eV_per_atom_of_its_element": {"Pu 6d": 0.45, "Pu 5f": 0.99}}, "structure": {"cell": {"a": 10.235}, "sites": [["Pu", "8a", 0.25, 0.25, 0.25], ["Be", "8b", 0, 0, 0], ["Be", "96i", 0, 0.1138, 0.176]], "relaxed_in": "r²SCAN", "starting_structure": "a calculated one from the Materials Project"}, "ground_state": {"method": "r²SCAN", "program": "our DFT code", "energy_above_hull_meV_per_atom": 0, "magnetic_order": "antiferromagnetic"}, "notes_on_the_results": {"notes": ["Within 1.5 eV of the Fermi level the density of states, per eV and atom and averaged over about 0.1 eV, is highest (0.59) at −1.10 eV. It stays above half of that from −2.98 to −0.93 eV, which reaches beyond those 1.5 eV. Within 1.5 eV of the Fermi level it is lowest (0.12) at +1.25 eV.", "The rest of the states lies in shells that aren't named, such as most elements' outer s, or in no orbital, as between the atoms. At the Fermi level it is so large that the named shells are a poor description. Most metals' empty p shells aren't projected on, so their neighbours' counts and shares take in part of that weight."]}, "run_times": {"this_property": ["Our DFT code, r²SCAN single point with density of states (56 atoms, 6×6×6 k-mesh, 11×11×11 k-mesh for the density of states, spin-polarised): 23 min on 16 vCPUs (AMD EPYC)."]}}